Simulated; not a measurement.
{"formula": "Sc2MgPd2", "space_group": "P4/mbm", "property": "electric field gradients and quadrupole couplings", "method": {"name": "r²SCAN", "program": "our DFT code", "known_error": "In our tests on 74 crystals, 83 quadrupole couplings of various elements lay typically 10% from the measured ones, and within 25% four times in five, though small ones can be far off."}, "notes": ["The gradients are for atoms at rest. Vzz is the tensor's principal value of largest size. A coupling is the size of eQVzz/h, for the isotope's tabulated quadrupole moment Q (Stone, IAEA, INDC(NDS)-0833, 2021).", "The gradient at Pd is what is left of large parts that cancel. In our repeats of gradients over 0.3 × 10²¹ V/m² that passed our other checks, our DFT code's and VASP's sizes differed by over a quarter at 3 of 36 sites of Pd and 12 of 55 of Pt."], "caution": "Some of these results are doubtful; see the notes after them.", "structure": {"cell": {"a": 7.503, "c": 3.401}, "sites": [["Sc", "4g", 0.162, 0.662, 0], ["Mg", "2b", 0, 0, 0.5], ["Pd", "4h", 0.3643, 0.8643, 0.5]], "relaxed_in": "r²SCAN", "starting_structure": "a calculated one, made by putting other elements into a structure from the Materials Project or the Crystallography Open Database and relaxing it with the learned potential PET-OMat"}, "values": {"sites": {"Sc": {"Vzz_1e21_V_per_m2": 2.07, "asymmetry": 0.06, "Vzz_axis": "at right angles to c", "isotope": "45Sc", "quadrupole_coupling_size_MHz": 11.0, "highest_NQR_line_MHz": 2.35}, "Mg": {"Vzz_1e21_V_per_m2": 1.74, "asymmetry": 0.0, "isotope": "25Mg", "quadrupole_coupling_size_MHz": 8.38, "highest_NQR_line_MHz": 2.51}, "Pd": {"Vzz_1e21_V_per_m2": 6.28, "asymmetry": 0.18, "isotope": "105Pd", "quadrupole_coupling_size_MHz": 100, "highest_NQR_line_MHz": 29.9}}}, "ground_state": {"method": "r²SCAN", "program": "our DFT code", "energy_above_hull_meV_per_atom": 0, "magnetic_order": "none"}, "notes_on_the_results": {"notes": ["Among the atoms of Sc, Vzz lies along 2 different directions.", "At Mg and Pd, a coarser mesh of k-points may change the gradient by up to a quarter, or by 0.04 × 10²¹ V/m² where it is small."]}, "run_times": {"this_property": ["Our DFT code, r²SCAN single point with electric field gradients (10 atoms, 2,106 k-points): 14 s on 16 vCPUs (AMD EPYC).", "Our DFT code, r²SCAN single point with electric field gradients (10 atoms, 980 k-points): 25 s on 4 vCPUs (AMD EPYC).", "Together these used 5.4 vCPU-minutes."]}}